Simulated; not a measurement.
{"formula": "Rb3Rh2IrSe6", "space_group": "C2/m", "property": "orbital make-up of the electronic states", "method": {"name": "r²SCAN, with Löwdin's projections of the states", "program": "our DFT code", "known_error": "In our tests on 61 crystals, our DFT code and VASP agreed within 0.05 eV on a centre and 1 point on a share nine times in ten, but another choice of orbitals often changes a share by 10 to 60% of itself, and typically moves a centre by 0.1 eV, or by 0.3 for an early metal's d and 0.7 for a metal's p."}, "notes": ["Our DFT code projects the states on free atoms' orbitals, made orthogonal by Löwdin's method, and our own script averages over energy, so counts and shares are approximate.", "A shell's centre is the mean energy of the middle 80% of its filled states, over all its element's atoms, and its marks are the means around their 10% and 90% points. Its count includes its share of the bonds, so a formally empty shell has one too.", "Energies are from the valence-band top, and states are counted down to −12 eV, or −17 for Rb 4p and Se 4p. A shell may have gaps between its marks, so its centre is a mean and needn't be a level. Weight in a distant band can pull a mark far out, and the centre too.", "The shares of the highest filled and the lowest empty state are means over any states that are degenerate with them. Those within 0.3 eV can differ, since a flatter band nearby can outweigh that state.", "The rest of the states lies in shells that aren't named, such as most elements' outer s, or in no orbital, as between the atoms. Most metals' empty p shells aren't projected on, so their neighbours' counts and shares take in part of that weight.", "These states are calculated without spin–orbit coupling, which would split Ir 5d, Rb 4p and Se 4p."], "values": {"filled_shells": {"Rb 4p": {"electrons_per_atom": 6.0, "centre_eV": -11.92, "lower_mark_eV": -12.5, "upper_mark_eV": -11.7}, "Rh 4d": {"electrons_per_atom": 8.0, "centre_eV": -2.21, "lower_mark_eV": -4.5, "upper_mark_eV": -0.7}, "Ir 5d": {"electrons_per_atom": 7.7, "centre_eV": -2.29, "lower_mark_eV": -4.8, "upper_mark_eV": -0.4}, "Se 4p": {"electrons_per_atom": 4.6, "centre_eV": -3.1, "lower_mark_eV": -5.1, "upper_mark_eV": -0.6}}, "shares_within_0.3_eV_of_the_valence_band_top_percent": {"Se 4p": 47, "Ir 5d": 25, "Rh 4d": 24, "the rest": 5}, "shares_within_0.3_eV_of_the_conduction_band_bottom_percent": {"Rh 4d": 37, "Se 4p": 33, "Ir 5d": 7, "the rest": 23}, "shares_of_the_highest_filled_state_percent": {"Se 4p": 47, "Rh 4d": 28, "Ir 5d": 22, "the rest": 3}, "shares_of_the_lowest_empty_state_percent": {"Rh 4d": 36, "Se 4p": 24, "Ir 5d": 10, "the rest": 30}}, "structure": {"cell": {"a": 6.728, "b": 11.653, "c": 7.71, "beta": 106.93}, "sites": [["Rb", "2a", 0, 0, 0], ["Rb", "4g", 0, 0.3332, 0], ["Rh", "4h", 0, 0.1667, 0.5], ["Ir", "2d", 0, 0.5, 0.5], ["Se", "4i", 0.221, 0, 0.6618], ["Se", "8j", 0.2205, 0.3335, 0.6617]], "relaxed_in": "r²SCAN", "starting_structure": "a calculated one from the Alexandria database"}, "ground_state": {"method": "r²SCAN", "program": "our DFT code", "energy_above_hull_meV_per_atom": 0, "magnetic_order": "none"}, "notes_on_the_results": {"notes": ["The highest energy at which Rb 4p holds most of the states is −11.33 eV, and the next band begins 5.40 eV above that.", "The remaining notes are on the crystal's structure and ground state.", "At its size, the gap in r²SCAN is typically 20 to 40% too narrow, by our tests, and can be under half the real one."]}, "run_times": {"this_property": ["Our DFT code, r²SCAN single point with density of states (12 atoms, 100 k-points, 800-point k-mesh for the density of states): 47 s on 16 vCPUs (Intel Xeon)."]}}